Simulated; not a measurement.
{"formula": "CsCr2ZrO8", "space_group": "P-3m1", "property": "band gap", "method": {"name": "HSE06, without phonons or spin–orbit coupling", "program": "dft", "known_error": "In our tests on 44 magnetic insulators of 3d metals, HSE06 missed the measured gap, mostly an edge of absorption, by 0.7 eV on average, and was usually too wide."}, "notes": ["The least direct gap is taken within one spin.", "HSE06 can hold up moments and open a false gap in a compound that is really a metal, as many with one d electron or a mixed valence are.", "The remaining notes are on the crystal's structure and ground state.", "r²SCAN+U can choose the wrong magnetic order, or give one to a crystal that really has none."], "caution": "Some of these results are doubtful; see the notes after them.", "values": {"band_gap_eV": 0.16, "gap_type": "indirect", "valence_top_at": "L", "conduction_bottom_at": "Γ", "least_direct_gap_eV": 0.41, "least_direct_gap_at": "L", "sizes_of_the_largest_moments_within_atomic_spheres_μB": {"Cr": 0.65}}, "structure": {"cell": {"a": 5.641, "c": 8.17}, "sites": [["Cs", "1a", 0, 0, 0], ["Cr", "2d", "1/3", "2/3", 0.2801], ["Zr", "1b", 0, 0, 0.5], ["O", "2d", "1/3", "2/3", 0.0842], ["O", "6i", 0.1712, 0.8288, 0.3492]], "relaxed_in": "r²SCAN+U (U = 1 eV on Cr)", "starting_structure": "a calculated one from the Alexandria database"}, "ground_state": {"method": "r²SCAN+U", "program": "dft", "energy_above_hull_meV_per_atom": 62, "band_gap_eV": 0.0, "magnetic_order": "ferromagnetic", "kind_of_order_is_decided_in_this_method": false}, "notes_on_the_results": {"notes": ["Those differ slightly, which adds to the error of any difference between the runs, and can by itself fail a check.", "Both edges belong to the majority spin.", "HSE06's state is the lower of two that were found with the d or f orbitals filled differently, by 1 meV per atom.", "The remaining notes are on the crystal's structure and ground state.", "The crystal's relaxation began in space group C2/m with 12 atoms in the primitive cell, and ended within 0.03 Å of the higher symmetry of space group P-3m1.", "The magnetic order is undecided, since the lowest states are too close to rank with confidence.", "The ground state's Fermi level lies about 0.5 eV above a gap of about 2.0 eV, with 1 electron between them for every 12 atoms.", "The crystal comes out as a metal with its U, which suits insulators: a U favours moments, and an order of charges or orbitals that would open a gap can be missed."]}, "run_times": {"this_property": ["HSE06 single point with band energies (12 atoms, 75 k-points, bands at 8 k-points, spin-polarised): 1.9 min on 16 vCPUs (Intel Xeon).", "PBEsol+U single point, 4 runs (12 atoms, 18 k-points, spin-polarised): 10 to 33 s each on 4 vCPUs (Intel Xeon), summing to 73 s.", "PBEsol+U search for the lowest filling of the orbitals (12 atoms, 18 k-points, spin-polarised, light settings): 2.9 min on 4 vCPUs (Intel Xeon).", "HSE06 single point with band energies, 2 runs (12 atoms, 75 k-points, spin-polarised): 21 min (bands at 7 k-points) and 44 min (bands at 8 k-points) on 16 vCPUs.", "Together these used 18 vCPU-hours."]}}